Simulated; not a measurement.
{"formula": "MgB2C2", "space_group": "Cmce", "property": "lattice thermal conductivity", "of": {"temperature_K": 300}, "method": {"name": "the phonons' Boltzmann equation with three-phonon, four-phonon and isotope scattering, and wave-like tunnelling between branches, on forces from r²SCAN", "program": "The DFT code, phono3py 4.13 and FourPhonon 1.3, with our own scripts for the force constants", "known_error": "In our test of r²SCAN near 300 K on 44 crystals that are bonded in three dimensions, it lay typically 13% above single crystals' measured values and 50% above polycrystals', and one in ten was off by a factor of 2."}, "notes": ["The conductivity is a mean over directions, for the perfect lattice as it is at 0 K, whether or not that survives to this temperature.", "The force constants were fitted to the forces in 36 randomly displaced supercells, with Born charges found by perturbation theory with r²SCAN.", "The strongest bonds set the cubic forces' share, which says little of a loosely held atom.", "The carriers' medians are weighted by the heat that each mode carries, and that of the free path needn't be the product of the other two. These medians follow whichever modes still carry the heat, so more scattering can raise them.", "The carriers' speed along a direction is only its part that way, and the figures that name no direction are of the mean.", "Branches are counted from the lowest at each wavevector.", "The phonons' mesh has 150 wavevectors, and a listed mode's share of the heat is that of all its equivalent wavevectors together. The modes nearest Γ also stand for the longer waves that the mesh misses, so their shares, and those of the lowest frequencies, depend on the mesh.", "Tunnelling between branches is in the conductivity, and is left out of the shares of the heat and of the medians.", "The crystal is taken as perfectly ordered, and any mixing of its elements on one kind of site, as in a solid solution, would usually lower the conductivity, and greatly if their masses differ widely.", "An element's sites are numbered in the order in which the structure lists them.", "Wavevectors q are in the reciprocal axes of the conventional cell.", "The remaining notes are on the crystal's structure and ground state.", "The gap in r²SCAN is typically 20 to 30% too narrow, by our tests."], "values": {"conductivity_W_per_m_K": 26, "conductivity_by_axis_W_per_m_K": {"a": 30, "b": 36, "c": 11}, "isotopically_pure_conductivity_W_per_m_K": 29, "conductivity_in_100_nm_grains_W_per_m_K": 18, "conductivity_by_axis_within_one_100_nm_grain_W_per_m_K": {"a": 23, "b": 25, "c": 7.0}, "frequency_below_which_heat_is_carried_in_100_nm_grains_cm-1": {"50%": 419, "90%": 820}, "percent_of_heat_by_the_lowest_three_branches_in_100_nm_grains": 26, "lattice_thermal_diffusivity_mm2_per_s": 12, "isochoric_heat_capacity_MJ_per_m3_K": 2.19, "heat_carriers": {"median_free_path_nm": 20, "median_speed_km_per_s": 7.4, "median_lifetime_ps": 3.2, "percent_of_heat_capacity_that_carries_half_the_heat": 3.9}, "heat_carriers_along_the_best_direction": {"median_speed_km_per_s": 6.7, "median_lifetime_ps": 2.9, "percent_of_heat_capacity_that_carries_half_the_heat": 2.1}, "heat_carriers_along_the_worst_direction": {"median_speed_km_per_s": 5.5, "median_lifetime_ps": 8.6, "percent_of_heat_capacity_that_carries_half_the_heat": 0.3}, "frequency_below_which_heat_is_carried_cm-1": {"50%": 263, "90%": 725}, "percent_of_heat_by_frequency_cm-1": {"0 to 100": 19, "100 to 200": 26, "200 to 300": 9, "300 to 400": 5, "400 to 500": 5, "500 to 600": 14, "600 to 700": 10, "700 to 800": 2, "800 to 900": 4, "over 900": 4}, "percent_of_heat_by_branch": {"1": 13, "2": 16, "3": 14, "4": 1, "5": 2, "6": 0, "7 to 120": 55}, "modes_that_carry_the_most_heat": [{"branch": 3, "at": "q = (0, 1/5, 0)", "equivalent_wavevectors": 2, "frequency_cm-1": 106, "speed_km_per_s": 14, "lifetime_ps": 26, "percent_of_heat": 3.9}, {"branch": 2, "at": "q = (0, 1/5, 0)", "equivalent_wavevectors": 2, "frequency_cm-1": 68, "speed_km_per_s": 8.9, "lifetime_ps": 51, "percent_of_heat": 3.2}, {"branch": 3, "at": "q = (0, 1/5, 1/5)", "equivalent_wavevectors": 4, "frequency_cm-1": 115, "speed_km_per_s": 12, "lifetime_ps": 11, "percent_of_heat": 2.9}, {"branch": 1, "at": "q = (0, 1/5, 1/5)", "equivalent_wavevectors": 4, "frequency_cm-1": 77, "speed_km_per_s": 8.1, "lifetime_ps": 20, "percent_of_heat": 2.5}, {"branch": 2, "at": "q = (1/3, 0, 0)", "equivalent_wavevectors": 2, "frequency_cm-1": 96, "speed_km_per_s": 8.2, "lifetime_ps": 26, "percent_of_heat": 2.3}, {"branch": 3, "at": "q = (0, 0, 1/5)", "equivalent_wavevectors": 2, "frequency_cm-1": 82, "speed_km_per_s": 8.9, "lifetime_ps": 21, "percent_of_heat": 1.9}, {"branch": 2, "at": "q = (0, 1/5, 1/5)", "equivalent_wavevectors": 4, "frequency_cm-1": 82, "speed_km_per_s": 7.5, "lifetime_ps": 18, "percent_of_heat": 1.9}, {"branch": 2, "at": "q = (1/3, 1/5, 1/5)", "equivalent_wavevectors": 8, "frequency_cm-1": 122, "speed_km_per_s": 7.1, "lifetime_ps": 10, "percent_of_heat": 1.8}], "heat_capacity_weighted_anharmonic_linewidth_percent_of_frequency": 0.74, "cubic_forces_at_classical_thermal_displacements_percent_of_harmonic": 10, "four_phonon_percent_of_heat_carrying_phonons_scattering": 3, "tunnelling_percent_of_conductivity": 7}, "structure": {"cell": {"a": 10.881, "b": 9.429, "c": 7.413}, "sites": [["Mg", "8d", 0.1523, 0, 0], ["Mg", "8f", 0, 0.221, 0.4893], ["B", "8e", 0.25, 0.0941, 0.25], ["B", "8f", 0, 0.0883, 0.2242], ["B", "16g", 0.1278, 0.1592, 0.7448], ["C", "8e", 0.25, 0.4267, 0.25], ["C", "8f", 0, 0.0795, 0.7696], ["C", "16g", 0.1245, 0.1746, 0.2238]], "relaxed_in": "r²SCAN", "starting_structure": "a calculated one from the Materials Project"}, "ground_state": {"method": "r²SCAN", "program": "dft", "energy_above_hull_meV_per_atom": 0, "magnetic_order": "none"}, "notes_on_the_results": {"notes": ["The conductivity would be 3% higher without four-phonon scattering, and 1% lower in the relaxation-time approximation.", "Our own correction for the longest sound waves, which phono3py's mesh samples poorly, gives 10% of the conductivity.", "The grains' walls are taken to scatter every phonon. The conductivity in grains includes 1.8 W/(m K) of tunnelling, which was calculated again with the walls' scattering added to the modes' widths. The values by axis within one grain include tunnelling.", "Tunnelling isn't calculated again for the mean values without four-phonon scattering and with one isotope of each element, but is held at 1.8 W/(m K).", "By the fitted force constants, the lowest optical mode at Γ is 111 cm⁻¹, moving the atoms mostly along a, with 47% of its kinetic energy on C (23% on C3 and 14% on C1), 42% on B (18% on B3 and 14% on B1) and 11% on Mg; and the lowest mode of the waves that double the cell, at q = (0, 0, 1/2), is 85 cm⁻¹, moving the atoms mostly along a, with 38% of its kinetic energy on C (19% on C3), 34% on B (17% on B3) and 28% on Mg (17% on Mg2 and 11% on Mg1). A mode can be low because its atoms are heavy, so these shares needn't show which atom is held most loosely.", "A separate calculation of its harmonic spectrum, by frozen waves, found no imaginary mode at its own wavevectors."]}, "run_times": {"this_property": ["Drawing of randomly displaced supercells: 4 s on 4 vCPUs (AMD EPYC).", "r²SCAN single point, 40 runs: from 11 s (120 atoms, 6 k-points) to 59 s (200 atoms, 12 k-points) on 16 vCPUs (AMD EPYC), summing to 15 min.", "r²SCAN DFPT permittivity and Born charges with their ground state (40 atoms, 72 k-points, further k-points of its own for the field's response): 77 s on 16 vCPUs (AMD EPYC).", "phono3py and FourPhonon, phonon Boltzmann transport with three-phonon scattering and randomly sampled four-phonon processes, after a fit of force constants to given forces (40 atoms, 150 three-phonon q-points): 9.7 min on 16 vCPUs (AMD EPYC).", "Together these used 7.0 vCPU-hours."]}}